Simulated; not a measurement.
{"formula": "C22H18", "space_group": "P-1", "property": "refractive index and optical absorption", "method": {"name": "r²SCAN+rVV10 by independent particles, moved to HSE06's gap, without excitons, local fields, phonons or spin–orbit coupling", "program": "dft", "known_error": "In our tests on three crystals of molecules or rare-gas atoms the refractive index was 6 to 9% too high, partly because their relaxed cells are denser than the measured ones."}, "notes": ["Local fields, which are strong in a molecule or a molecular ion, would lower the index most along its bonds, and can halve the birefringence.", "The onsets rest on HSE06's gap, which is too narrow in such crystals, and leave out excitons, which lower a real edge and so take back much of that error, or reverse it. In our two tests, that gap lay 0.3 and 0.4 eV above the measured edge of absorption.", "Coordinates of k are in the reciprocal axes of the conventional cell.", "The remaining notes are on the crystal's structure and ground state.", "In a crystal of molecules, the gap in r²SCAN+rVV10 was typically 35 to 45% narrower than by G₀W₀ in our tests."], "structure": {"cell": {"a": 5.32, "b": 5.711, "c": 12.046, "alpha": 87.65, "beta": 76.59, "gamma": 66.63}, "sites": [["C", "2i", 0.0449, -0.0028, 0.3273], ["C", "2i", 0.0569, 0.3657, 0.2664], ["C", "2i", 0.0344, 0.7352, 0.6146], ["C", "2i", 0.0697, 0.0514, 0.1], ["C", "2i", 0.1071, 0.7518, 0.9538], ["C", "2i", 0.1363, 0.0993, 0.2067], ["C", "2i", 0.1771, 0.8023, 0.0516], ["C", "2i", 0.2723, 0.1766, 0.4026], ["C", "2i", 0.3515, 0.9086, 0.3441], ["C", "2i", 0.3644, 0.2757, 0.2833], ["C", "2i", 0.4435, 0.0081, 0.2251], ["H", "2i", 0.0608, 0.4508, 0.7646], ["H", "2i", 0.084, 0.1142, 0.6566], ["H", "2i", 0.1902, 0.5568, 0.9186], ["H", "2i", 0.2266, 0.6338, 0.5498], ["H", "2i", 0.314, 0.6458, 0.0921], ["H", "2i", 0.3272, 0.2085, 0.4806], ["H", "2i", 0.3679, 0.093, 0.8413], ["H", "2i", 0.4696, 0.7254, 0.3752], ["H", "2i", 0.4939, 0.3864, 0.2652]], "relaxed_in": "r²SCAN+rVV10", "starting_structure": "a measured one from the Crystallography Open Database"}, "values": {"refractive_index_at_long_wavelengths": 1.8, "electronic_permittivity": 3.23, "refractive_index_at_589_nm": 1.83, "refractive_index_at_589_nm_by_polarisation": {"at 35° from a": 1.7, "nearly perpendicular to the ac plane": 1.84, "at 20° from c": 1.95}, "birefringence_at_long_wavelengths": 0.209, "birefringence_at_589_nm": 0.245, "abbe_number": 30, "onset_of_direct_absorption_at_1_per_μm_eV": 4.56, "onset_above_band_gap_eV": 0.05, "onset_of_direct_absorption_at_10_per_μm_eV": 4.59, "direct_absorption_at_589_nm_per_μm": 0, "efficiency_of_an_ideal_solar_cell_0.5_μm_thick_by_direct_absorption_percent": 0.0}, "ground_state": {"method": "r²SCAN+rVV10", "program": "dft", "energy_above_hull_meV_per_atom": 421, "magnetic_order": "none"}, "notes_on_the_results": {"notes": ["Every transition is moved up by 0.83 eV, which makes the least direct gap 4.56 eV, as in HSE06. The band gap in HSE06 is 4.51 eV, and without phonons nothing is absorbed between the two.", "The transition across r²SCAN+rVV10's least direct gap, at the zone-boundary point k = (0, 0, 0.5), is allowed: its Kane energy 2|p|²/m is 1.16 eV, as a mean over polarisations.", "Some polarisation reaches 1 per μm at 4.56 eV, and at 5.58 eV all of them do, a spread of 1.02 eV. The first polarisation lies at 43° from c and the last at 38° from a, 85° apart.", "Up to 12 eV, the mean ε₂, smoothed by 0.1 eV, has peaks of 2.7 at 4.9 eV and 1.7 at 5.9 eV.", "The remaining notes are on the crystal's structure and ground state.", "Its volume ends 8% smaller than in the measured structure from which it began. The calculation leaves out thermal and zero-point expansion."]}, "run_times": {"this_property": ["HSE06 single point with band energies (40 atoms, 24 k-points, bands at 5 k-points): 21 s on 16 vCPUs (AMD EPYC).", "r²SCAN+rVV10 single point with independent-particle optics (40 atoms, 60 k-points, 30-point k-mesh for the optics, 140 bands, k·p interpolation between the k-points): 26 s on 16 vCPUs (AMD EPYC).", "r²SCAN+rVV10 single point with independent-particle optics (40 atoms, 60 k-points, 1 k-point for the optics, 58 empty bands): 16 s on 16 vCPUs (AMD EPYC).", "Together these used 17 vCPU-minutes."]}}